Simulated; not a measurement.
{"formula": "Ca5LaAu6", "space_group": "Cmmm", "property": "electric field gradients and quadrupole couplings", "method": {"name": "r²SCAN", "program": "dft", "known_error": "These runs use's own PAW data, which differ from the ground state's."}, "notes": ["The gradients are for atoms at rest. Vzz is the tensor's principal value of largest size. A coupling is the size of eQVzz/h, for the isotope's tabulated quadrupole moment Q (Stone, IAEA, INDC(NDS)-0833, 2021). A site's number counts its element's sites in the structure's order.", "Spin–orbit coupling is left out, which can move the gradients at and beside Au. In our tests it moved some heavy elements' by next to nothing, and Bi's in Bi₂Se₃ by over half."], "caution": "Some of these results are doubtful; see the notes after them.", "values": {"sites": {"Ca1": {"Vzz_1e21_V_per_m2": 0.62, "asymmetry": 0.86, "isotope": "43Ca", "quadrupole_coupling_size_MHz": 0.609, "highest_NQR_line_MHz": 0.12}, "Ca2": {"Vzz_1e21_V_per_m2": null}, "Ca3": {"Vzz_1e21_V_per_m2": -0.37, "asymmetry": 0.8, "isotope": "43Ca", "quadrupole_coupling_size_MHz": 0.368, "highest_NQR_line_MHz": 0.073}, "La": {"Vzz_1e21_V_per_m2": 1.2, "asymmetry": 0.91, "isotope": "139La", "quadrupole_coupling_size_MHz": 5.96, "highest_NQR_line_MHz": 1.16}, "Au1": {"Vzz_1e21_V_per_m2": -4.81, "asymmetry": 0.09, "Vzz_axis": "along b", "isotope": "197Au", "quadrupole_coupling_size_MHz": 63.6, "highest_NQR_line_MHz": 31.8}, "Au2": {"Vzz_1e21_V_per_m2": 3.92, "asymmetry": 0.23, "Vzz_axis": "along its bonds to Ca and La", "isotope": "197Au", "quadrupole_coupling_size_MHz": 51.9, "highest_NQR_line_MHz": 26.2}}}, "structure": {"cell": {"a": 5.159, "b": 15.437, "c": 7.245}, "sites": [["Ca", "2a", 0, 0, 0], ["Ca", "4i", 0, 0.3337, 0], ["Ca", "4j", 0, 0.3296, 0.5], ["La", "2d", 0, 0, 0.5], ["Au", "4l", 0, 0.5, 0.2511], ["Au", "8n", 0, 0.166, 0.2463]], "relaxed_in": "r²SCAN", "starting_structure": "a calculated one from the Alexandria database"}, "ground_state": {"method": "r²SCAN", "program": "dft", "energy_above_hull_meV_per_atom": 34, "magnetic_order": "none"}, "notes_on_the_results": {"notes": ["In 10²¹ V/m², Vzz comes out as −0.13 (asymmetry 0.04) at Ca2. That isn't given as a value, since it changes much with the k-points.", "At Au1, a coarser mesh of k-points changes the gradient by 23%.", "At Au2, a coarser mesh of k-points changes the gradient by 20%.", "By Löwdin's projections in the DFT code, Au1's d orbitals hold 9.67 electrons, and dxy + dx²−y² − (dxz + dyz)/2 − dz² is −0.02, with z along the axis of Vzz; Au2's d orbitals hold 9.69 electrons, and dxy + dx²−y² − (dxz + dyz)/2 − dz² is +0.02, with z along the axis of Vzz. These counts move charge from anions to cations, so they compare only between sites with like neighbours, and to about 0.03 electron. A positive imbalance makes Vzz more positive, but uneven p orbitals, which aren't counted, often outweigh it.", "The gradient at Au1 and Au2 is less sure than the known error says. Those of linear gold(I) were 11 to 38% too small, and those of square-planar gold(III) up to 1.9 mm/s off, most of all where the measured one is near zero.", "At Ca1, Ca3 and La, a coarser mesh of k-points may change the gradient by up to a quarter, or by 0.04 × 10²¹ V/m² where it is small.", "Where the asymmetry is near 1, Vzz's sign and axis say little."]}, "run_times": {"this_property": ["r²SCAN single point with electric field gradients (12 atoms, 648 k-points): 2.4 min on 4 vCPUs (Intel Xeon).", "r²SCAN single point with electric field gradients on a coarser k-mesh as a check (12 atoms, 320 k-points): 85 s on 4 vCPUs (Intel Xeon).", "r²SCAN single point (12 atoms, 320 k-points): 15 s on 16 vCPUs (AMD EPYC).", "Together these used 19 vCPU-minutes."]}}